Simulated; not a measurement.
{"formula": "BaH2", "space_group": "Pnma", "property": "relaxed structure and ground state", "method": {"name": "r²SCANh", "program": "dft", "in_general": "The crystal is relaxed with density functional theory in a plane-wave PAW code, using r²SCANh, a hybrid of r²SCAN with a tenth of exact exchange, with spin. DFT starts from a learned potential's guess (PET-MAD or PET-OMat) where that lies near the starting structure, and from the starting structure too where the guess goes far. A few collinear magnetic orders are tried wherever a moment survives, and the relaxation keeps the starting symmetry unless such an order lowers it. All this is at 0 K, for perfectly ordered crystals, without zero-point energy, spin–orbit coupling, a Hubbard U or long-range dispersion forces. Here r²SCAN relaxes each crystal first and searches its magnetic orders. r²SCANh then relaxes it again on a coarser k-mesh, and its energy is corrected to the usual mesh by the change that r²SCAN shows between the two. That leaves an error of about 2 meV per atom in an insulator, and up to 20 in a metal. Where both functionals give a crystal no moments and a gap of over 0.15 eV, and r²SCAN shows that the coarser mesh displaces its structure, that is corrected in the same way."}, "values": {"volume_Å3_per_atom": 18.51, "density_g_per_cm3": 4.17, "formation_energy_eV_per_atom": -0.657, "band_gap_eV": 3.91, "least_direct_gap_eV": 4.48, "magnetic_order": "none"}, "structure": {"cell": {"a": 6.806, "b": 4.147, "c": 7.867}, "sites": [["Ba", "4c", 0.2394, 0.25, 0.1136], ["H", "4c", 0.3545, 0.25, 0.4292], ["H", "4c", 0.4712, 0.25, 0.8197]], "relaxed_in": "r²SCANh", "starting_structure": "a measured one from the Crystallography Open Database", "before_relaxation": {"space_group": "Pnma", "cell": {"a": 6.792, "b": 4.168, "c": 7.858}, "sites": [["Ba", "4c", 0.2397, 0.25, 0.1114], ["H", "4c", 0.354, 0.25, 0.4135], ["H", "4c", 0.457, 0.25, 0.826]]}}, "measured": ["Measured at an unlisted temperature: a = 6.792 Å, b = 4.168 Å and c = 7.858 Å (Zeitschrift für Kristallographie 209, 458, 1994; COD 8103886). The relaxed volume is 0.2% smaller. In the measured cell, the relaxed fractional coordinates put every atom but H within 0.02 Å of its measured place, and every H within 0.13 Å. A measured place of H is often rough, above all where it was found with X-rays, which hardly see H and put it too near the atom that it is bonded to."], "notes_on_the_results": {"notes": ["Relaxed BaH₂: space group Pnma, 12 atoms in the primitive cell, 18.51 Å³ per atom, 4.17 g/cm³", "Neighbours: Ba has 9 H at 2.60 to 3.00 Å. H1 has 4 Ba (1 at 2.60, 2 at 2.61 and 1 at 2.64 Å). H2 has 5 Ba (1 at 2.80, 2 at 2.91 and 2 at 3.00 Å).", "Formation energy: −0.657 eV per atom, from bcc Ba (space group Im-3m) and H₂ molecules.", "Magnetism: no moments.", "r²SCAN had relaxed the crystal to 18.51 Å³ per atom.", "Band gap (r²SCANh): 3.91 eV, indirect, from a point near k = (0.27, 0, 0) to a point near k = (0.4, 0.33, 0). The least direct gap is 4.48 eV, at a point near k = (0.4, 0.33, 0). On this structure r²SCAN's gap is 3.30 eV, and its least direct gap is 3.84 eV. Here k is in the reciprocal axes of the conventional cell."]}, "run_times": {"this_calculation": ["r²SCAN single point, 4 runs (12 atoms): from 7 s (54 k-points, spin-polarised) to 13 s (168 k-points) on 4 vCPUs, summing to 35 s.", "r²SCAN relaxation (12 atoms, 54 k-points, 4 steps): 9 s on 4 vCPUs (AMD EPYC).", "r²SCANh relaxation (12 atoms, 16 k-points, 2 steps): 9 s on 16 vCPUs (AMD EPYC).", "r²SCAN single point with band energies (12 atoms, 54 k-points, bands at 86 k-points): 5 s on 16 vCPUs (AMD EPYC).", "r²SCAN single point with band energies, 2 runs (12 atoms, 54 k-points): 8 s (bands at 8 k-points) and 17 s (bands at 41 k-points) on 4 vCPUs (Intel Xeon).", "r²SCANh single point with band energies (12 atoms, 45 k-points, bands at 7 k-points): 10 s on 16 vCPUs (AMD EPYC).", "Together these used 11 vCPU-minutes."]}}